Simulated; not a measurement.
{"material": "amorphous Hf₆₃Al₃₇ oxynitride with 47% N", "family": "amorphous high-κ oxides", "design": {"base": "Hf", "second": "Al", "second_percent": 37, "third": null, "third_percent": 0, "fourth": null, "fourth_percent": 0, "nitrogen": 47}, "nominal_atomic_percent": {"Al": 14.98, "Hf": 25.51, "N": 27.97, "O": 31.54}, "method": "One cell of this glass, which learned potentials quenched from the melt and DFT then relaxed. One cell's values scatter about the glass's. Springs kept the hot anions from pairing. So fast a quench leaves more disorder than a real glass has, and the composition may really crystallise or unmix. VASP then calculated the cells in r²SCAN+rVV10 at one k-point, without spin. A cell counts as relaxed if no force is over 0.15 eV/Å. A learned potential proposes how the ions follow a strain or a field, and directions in which it slides are pinned. That can leave one cell's modulus a fifth too high. The moduli are Voigt's averages, an upper bound. Neighbours are counted within 1.32 times the cation's usual distance to its three nearest anions, and their means are over the cations. The mean bond length averages each kind of bond's median. The formation energy is from the elements' crystals and molecules, whose runs had their own cutoff and k-meshes, with no correction. The electrons' responses are plain r²SCAN's. The spectrum is of independent electrons on a finer mesh, with the empty bands raised by HSE06's shift. Tauc's line is fitted where α is 30,000 to 200,000 per cm, and no gap is given where it ends well below the cells' lowest transitions. The index is at 633 nm, from ε∞ in a finite field, with that spectrum's dispersion.", "check_against_measurements": {"summary": "Against measurements on dense films and bulk glasses of oxides and oxynitrides, this method's mean error, and its root-mean-square error in a change, were: density 1% low and 5% (45 cases); Young's modulus 18% low and 21% (29 cases); index 1% high and 3% (34 cases); dielectric constant κ 3% low and 37% (76 cases); Tauc gap 13% low and 23% (31 cases, and 1 with no value). Over amorphous materials of all sorts, they were 1% high and 2% for 50 bond lengths, and 1% high and 13% for 53 coordination numbers. No formation energy or thermal conductivity was compared.", "properties": {"density": {"bar": "met", "least_change_taken_as_resolved": "12%"}, "Young's modulus": {"bar": "missed, with an error in a change of 21% (23% among films), against a bar of 11% and 64% for predicting no change", "least_change_taken_as_resolved": "26%"}, "refractive index": {"bar": "missed, with an error in a change of 4.1% among films, against a bar of 3.5% and 19% for predicting no change", "least_change_taken_as_resolved": "7%"}, "dielectric constant κ": {"bar": "missed, with an error in a change of 37% (45% among films), against a bar of 15% and 90% for predicting no change", "least_change_taken_as_resolved": "57%"}, "Tauc gap": {"bar": "missed, with an error in a change of 23%, against a bar of 9% and 39% for predicting no change", "least_change_taken_as_resolved": "26%"}, "mean bond length": {"bar": "missed, with an error in a change of 2.7% among films, against a bar of 2% and 22% for predicting no change", "least_change_taken_as_resolved": "4%"}, "mean coordination number": {"bar": "missed, with an error in a change of 13% (15% among films), against a bar of 10% and 69% for predicting no change", "least_change_taken_as_resolved": "17%"}}}, "atoms_in_the_cell": {"Al": 15, "Hf": 27, "N": 29, "O": 33}, "density_g_per_cm3": 7.806, "youngs_modulus_gpa": 129.309, "mean_coordination": 5.143, "mean_bond_length_angstrom": 2.042, "formation_energy_ev_per_atom": -2.563, "static_dielectric_constant": 19.051, "refractive_index": 2.253, "tauc_gap_ev": 3.671, "bulk_modulus_gpa": 129.627, "shear_modulus_gpa": 48.476, "electronic_dielectric_constant": 4.828, "hse06_gap_between_levels_at_gamma_ev": 3.792, "failures": [], "structure_from_the_learned_potential": {"cubic_cell_side_angstrom": 10.954, "positions_angstrom": {"Al": [[4.924, 9.558, 6.279], [6.727, 7.835, 8.087], [2.17, 10.2, 2.515], [7.584, 1.658, 1.212], [5.004, 2.485, 2.694], [8.049, 10.145, 6.02], [10.791, 6.448, 0.5], [4.334, 0.5, 0.388], [5.915, 7.017, 5.091], [9.794, 3.362, 10.786], [2.683, 4.743, 7.075], [1.322, 2.23, 6.945], [4.317, 8.597, 9.222], [7.702, 10.625, 8.926], [3.211, 2.853, 9.347]], "Hf": [[2.247, 10.547, 7.507], [8.128, 2.112, 3.995], [10.922, 10.272, 5.122], [1.318, 6.853, 2.764], [10.083, 9.006, 9.235], [5.355, 5.123, 7.978], [4.533, 7.659, 2.514], [0.373, 4.227, 5.034], [6.574, 9.665, 0.214], [6.768, 4.953, 2.787], [1.926, 3.816, 1.668], [6.385, 2.427, 9.602], [0.92, 1.256, 10.062], [0.212, 7.237, 6.356], [9.683, 9.972, 1.311], [6.489, 6.238, 10.624], [9.266, 7.463, 3.75], [8.11, 5.028, 5.778], [10.852, 1.543, 2.545], [9.11, 5.889, 8.833], [2.938, 1.371, 4.823], [5.794, 1.738, 6.213], [1.836, 9.109, 10.896], [5.402, 10.386, 3.598], [8.945, 2.259, 7.209], [3.698, 4.482, 4.385], [3.168, 6.077, 10.382]], "N": [[1.584, 5.76, 0.799], [4.958, 8.584, 4.66], [7.591, 2.922, 5.879], [8.829, 0.894, 2.357], [5.089, 5.917, 3.707], [3.25, 4.639, 8.815], [0.937, 10.212, 9.244], [7.9, 7.311, 9.512], [2.219, 1.606, 8.403], [8.614, 10.027, 10.509], [10.442, 7.232, 8.233], [6.482, 4.529, 9.654], [6.422, 0.678, 0.123], [2.668, 7.814, 9.703], [10.872, 8.339, 0.238], [9.96, 5.822, 5.352], [4.694, 2.619, 4.542], [1.796, 5.059, 3.603], [6.847, 0.321, 4.858], [7.352, 1.286, 8.157], [2.587, 8.391, 2.091], [6.687, 6.286, 6.744], [4.207, 0.353, 6.233], [0.444, 10.539, 3.143], [2.284, 3.366, 5.845], [5.812, 9.119, 2.047], [5.197, 6.98, 9.027], [1.317, 0.68, 5.963], [6.748, 2.836, 2.412]], "O": [[2.526, 0.008, 0.846], [1.416, 5.761, 6.522], [8.721, 4.32, 7.668], [2.117, 2.827, 10.819], [8.656, 8.745, 2.425], [10.339, 6.477, 2.242], [8.17, 2.724, 10.877], [4.454, 1.942, 10.21], [8.241, 4.277, 3.863], [5.259, 2.988, 7.807], [10.922, 0.545, 0.7], [8.863, 9.898, 7.787], [3.288, 10.656, 3.755], [1.018, 9.142, 6.504], [10.219, 2.729, 4.1], [4.131, 5.314, 6.229], [7.51, 5.976, 1.367], [4.722, 0.886, 2.111], [9.215, 8.965, 5.244], [10.789, 3.096, 6.734], [3.829, 9.175, 7.629], [4.687, 6.463, 0.798], [7.499, 6.646, 4.255], [4.394, 9.78, 10.584], [1.832, 2.213, 3.062], [10.854, 3.206, 1.258], [9.357, 0.611, 5.805], [0.38, 7.905, 4.26], [6.329, 9.434, 9.077], [6.642, 9.071, 6.671], [9.927, 5.162, 10.524], [10.368, 2.375, 9.4], [3.911, 3.79, 2.187]]}}, "structure_relaxed_by_dft": {"cubic_cell_side_angstrom": 10.942, "positions_angstrom": {"Al": [[4.926, 9.551, 6.263], [6.723, 7.801, 8.065], [2.166, 10.192, 2.514], [7.573, 1.662, 1.229], [4.991, 2.489, 2.692], [8.032, 10.143, 6.008], [10.786, 6.441, 0.507], [4.334, 0.493, 0.403], [5.893, 6.995, 5.086], [9.78, 3.354, 10.762], [2.679, 4.738, 7.061], [1.306, 2.235, 6.932], [4.334, 8.587, 9.2], [7.702, 10.586, 8.901], [3.224, 2.846, 9.316]], "Hf": [[2.258, 10.535, 7.478], [8.131, 2.123, 4.0], [10.902, 10.246, 5.101], [1.312, 6.863, 2.77], [10.106, 9.005, 9.216], [5.343, 5.104, 7.972], [4.533, 7.656, 2.529], [0.378, 4.232, 5.026], [6.58, 9.656, 0.214], [6.76, 4.949, 2.782], [1.922, 3.825, 1.654], [6.363, 2.394, 9.613], [0.94, 1.267, 10.06], [0.23, 7.237, 6.347], [9.693, 9.939, 1.304], [6.508, 6.217, 10.61], [9.241, 7.461, 3.743], [8.082, 5.024, 5.777], [10.837, 1.546, 2.53], [9.171, 5.881, 8.796], [2.91, 1.373, 4.804], [5.774, 1.74, 6.22], [1.881, 9.105, 10.886], [5.388, 10.389, 3.588], [8.937, 2.243, 7.219], [3.683, 4.475, 4.381], [3.199, 6.075, 10.367]], "N": [[1.601, 5.769, 0.805], [4.951, 8.573, 4.641], [7.569, 2.915, 5.887], [8.82, 0.896, 2.366], [5.077, 5.901, 3.714], [3.237, 4.639, 8.799], [0.968, 10.21, 9.242], [7.925, 7.269, 9.463], [2.216, 1.607, 8.377], [8.608, 10.011, 10.494], [10.5, 7.238, 8.24], [6.403, 4.488, 9.691], [6.402, 0.675, 0.154], [2.678, 7.796, 9.678], [10.874, 8.334, 0.237], [9.937, 5.831, 5.368], [4.677, 2.609, 4.538], [1.79, 5.062, 3.589], [6.827, 0.311, 4.877], [7.325, 1.26, 8.15], [2.592, 8.39, 2.086], [6.657, 6.289, 6.727], [4.182, 0.349, 6.227], [0.432, 10.514, 3.115], [2.276, 3.365, 5.83], [5.782, 9.128, 2.032], [5.202, 6.952, 9.035], [1.294, 0.687, 5.944], [6.737, 2.84, 2.416]], "O": [[2.52, 0.031, 0.847], [1.429, 5.755, 6.474], [8.67, 4.312, 7.674], [2.136, 2.848, 10.797], [8.616, 8.747, 2.415], [10.321, 6.475, 2.248], [8.159, 2.707, 10.861], [4.434, 1.909, 10.199], [8.224, 4.269, 3.875], [5.217, 2.967, 7.83], [10.898, 0.554, 0.688], [8.872, 9.884, 7.768], [3.277, 10.634, 3.759], [1.01, 9.145, 6.505], [10.213, 2.736, 4.087], [4.132, 5.303, 6.223], [7.535, 5.96, 1.365], [4.703, 0.889, 2.125], [9.189, 8.963, 5.23], [10.762, 3.108, 6.723], [3.837, 9.153, 7.609], [4.714, 6.474, 0.811], [7.48, 6.626, 4.244], [4.357, 9.77, 10.565], [1.828, 2.219, 3.074], [10.85, 3.199, 1.239], [9.337, 0.628, 5.791], [0.368, 7.923, 4.259], [6.321, 9.389, 9.091], [6.637, 9.071, 6.684], [9.93, 5.152, 10.506], [10.354, 2.368, 9.375], [3.903, 3.79, 2.178]]}}, "run_times": ["melt and quench on the learned potential PET-MAD-S 1.6 (with VASP's single points, to correct its pressure), 4 runs (96 to 104 atoms): 3,548 to 7,066 s each on 4 vCPUs (AMD EPYC, Intel Xeon).", "r²SCAN+rVV10 relaxation in VASP, 6 runs (96 to 104 atoms): 268 to 443 s each on 16 vCPUs (AMD EPYC, Intel Xeon).", "r²SCAN response to a field in VASP, 4 runs (96 to 104 atoms): 957 to 2,565 s each on 16 vCPUs (AMD EPYC, Intel Xeon).", "r²SCAN+rVV10 force constants in VASP, 4 runs (96 to 104 atoms): 547 to 743 s each on 16 vCPUs (AMD EPYC).", "r²SCAN+rVV10 elastic constants in VASP, 6 runs (96 to 104 atoms): 728 to 1,395 s each on 16 vCPUs (AMD EPYC, Intel Xeon).", "HSE06 levels in VASP, 4 runs (96 to 104 atoms): 154 to 245 s each on 16 vCPUs (AMD EPYC, Intel Xeon).", "r²SCAN optical spectrum in VASP, 4 runs (96 to 104 atoms): 423 to 822 s each on 16 vCPUs (AMD EPYC, Intel Xeon).", "melt and quench on the learned potential PET-MAD-S 1.6, 2 runs (99 to 104 atoms): 4,198 to 4,563 s each on 4 vCPUs (Intel Xeon)."]}